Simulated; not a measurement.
{"formula": "Mn2Al3", "space_group": "I4/mmm", "property": "magnetic ground state among collinear orders", "method": {"name": "r²SCAN", "program": "dft", "known_error": "On metals of V to Ni other than oxides and halides in our tests, it told rightly whether a magnet has a net moment or is an antiferromagnet in 82 of 96, made strong magnets' net moments 14% too large on average, and gave moments to 13 of 22 that have no magnetic order. Its competing phases and elements may have used any of our builds. Put on one zero, their energies agreed within 0.13 meV per atom in nine of ten, but about one magnetic run in fifty ended in another state."}, "notes": ["The moments are spins alone, and a site's is that within a sphere whose radius is about 0.4 of its atom's shortest bond.", "A label such as Al2 counts that element's sites, in the structure's order.", "Plain r²SCAN's moments in the antiferromagnetic metals that we tested were about right where the measured ones are large, but 1 to 2 μB too high where those are about 2 μB or less. Plain r²SCAN also gives moments, small or large, to many metals that have no magnetic order.", "r²SCAN's large moments on Mn made several metals' volumes over 5% too large in our tests."], "caution": "Some of these results are doubtful; see the notes after them.", "values": {"magnetic_order": "antiferromagnetic", "kind_of_order_is_decided_in_this_method": true, "net_moment_μB_per_formula_unit": 0.0, "site_moments_μB": {"Mn": [3.07, -3.07], "Al2": [0.06, -0.06]}, "list_of_orders": [{"order": "the ground state's order (spins opposed in none of the Mn–Mn pairs at 2.75 Å, all at 3.66 Å and none at 5.98 Å)", "energy_meV_per_magnetic_atom": -29}, {"order": "parallel spins", "energy_meV_per_magnetic_atom": 0}, {"order": "spins opposed in none of the Mn–Mn pairs at 2.75 Å, all at 3.66 Å and all at 5.98 Å", "energy_meV_per_magnetic_atom": 13.4}, {"order": "spins opposed in none of the Mn–Mn pairs at 2.75 Å, none at 3.66 Å and all at 5.98 Å", "energy_meV_per_magnetic_atom": 32}, {"order": "spins opposed in all of the Mn–Mn pairs at 2.75 Å, none at 3.66 Å and half at 5.98 Å", "energy_meV_per_magnetic_atom": 125}]}, "structure": {"cell": {"a": 2.774, "c": 18.455}, "sites": [["Mn", "4e", 0, 0, 0.4026], ["Al", "2a", 0, 0, 0], ["Al", "4e", 0, 0, 0.1927]], "relaxed_in": "r²SCAN", "starting_structure": "a calculated one from the Alexandria database"}, "ground_state": {"method": "r²SCAN", "program": "dft", "energy_above_hull_meV_per_atom": 35}, "notes_on_the_results": {"notes": ["By their coarse meshes of k-points, the list's energies can be several meV off.", "The crystal's relaxation moved far from the starting structure.", "Spins are parallel out to 2.77 Å, and opposed in all of the Mn–Mn pairs at 3.60 Å and in none at 3.92 Å. The spins form (001) layers 3.6 to 5.6 Å apart, two up and two down.", "This is the lowest state found from 15 collinear starts. The list's distances and energies, per Mn, are from rougher runs with fewer k-points, on the structure relaxed from parallel spins. With the two compared states relaxed and with the full k-points, this state lies 28 meV per Mn below parallel spins. The list leaves out further states, from +90 up."]}}